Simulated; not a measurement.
{"formula": "Ni4PdAlAs", "space_group": "P4/mmm", "property": "plasma frequency and Fermi velocity", "method": {"name": "r²SCAN", "program": "The DFT code and BoltzTraP2 26.3.1", "known_error": "In our tests on 28 metals, its plasma frequencies missed the measured ones by 13% in the median and were mostly too high, most of all in the magnets Fe and FeSn, at 1.7 and 2.6 times the measured."}, "notes": ["BoltzTraP2 interpolated the bands from 544 irreducible k-points. The sums over the Fermi surface are at 300 K, without spin–orbit coupling. The plasma frequency is Drude's, unscreened. All electrons are taken to have one mean free path λ, which isn't calculated. Correlations that make electrons heavier are left out."], "structure": {"cell": {"a": 3.677, "c": 6.491}, "sites": [["Ni", "4i", 0, 0.5, 0.2835], ["Pd", "1a", 0, 0, 0], ["Al", "1c", 0.5, 0.5, 0], ["As", "1b", 0, 0, 0.5]], "relaxed_in": "r²SCAN", "starting_structure": "a calculated one from the Open Quantum Materials Database"}, "values": {"plasma_frequency_eV": 2.93, "rms_fermi_velocity_1e5_m_per_s": 5.39, "resistivity_times_mean_free_path_1e-16_ohm_m2": 32.9, "lowest_plasma_frequency_eV": 2.74, "highest_plasma_frequency_eV": 3.27, "resistivity_times_mean_free_path_along_best_axis_1e-16_ohm_m2": 25.9, "resistivity_times_mean_free_path_along_worst_axis_1e-16_ohm_m2": 38.0}, "ground_state": {"method": "r²SCAN", "program": "dft", "energy_above_hull_meV_per_atom": 11, "magnetic_order": "none"}, "notes_on_the_results": {"notes": ["The plasma frequency is 2.74 eV in the ab plane and 3.27 along c, with a root mean square of 2.93. On their own k-mesh, these sums have 0.14 states per eV and atom at the Fermi level.", "The resistivity times λ is 38.0 × 10⁻¹⁶ Ω m² in the ab plane and 25.9 along c, with a harmonic mean of 32.9."]}, "run_times": {"this_property": ["r²SCAN single point with band energies, 4 runs (7 atoms, 486 k-points): from 15 s (bands at 90 k-points) to 28 s (bands at 320 k-points) on 4 vCPUs (AMD EPYC), summing to 91 s.", "r²SCAN single point with band energies (7 atoms, 486 k-points, bands at 544 k-points): 8 s on 16 vCPUs (AMD EPYC).", "BoltzTraP2, band interpolation and Boltzmann transport, 3 runs (7 atoms, 7 bands): from 4 s (216 irreducible k-points) to 6 s (544 irreducible k-points) on 4 vCPUs (Intel Xeon), summing to 15 s.", "Together these used 9.2 vCPU-minutes."]}}